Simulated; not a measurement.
{"formula": "Nd5Co19B6", "space_group": "P6/mmm", "property": "electric field gradients and quadrupole couplings", "method": {"name": "r²SCAN", "program": "our DFT code", "known_error": "In our tests on 74 crystals, none a known magnet or with a U, 83 quadrupole couplings lay typically 10% from the measured ones, but small ones can be far off, and in four salts with nearly degenerate d orbitals Fe's Mössbauer splittings were mostly 1.6 to 3 times too large."}, "notes": ["The gradients are for atoms at rest. Vzz is the tensor's principal value of largest size. A coupling is the size of eQVzz/h, for the isotope's tabulated quadrupole moment Q (Stone, IAEA, INDC(NDS)-0833, 2021). A site's number counts its element's sites in the structure's order.", "In our tests on five metals of lanthanides with 4f in the core, each relaxed in both codes, our DFT code's and VASP's gradients at atoms other than the lanthanide and Pt differed by up to a quarter, and small ones and their asymmetries by more.", "Any hyperfine field from the 4f moments of Nd is left out.", "The remaining notes are on the crystal's structure and ground state.", "Nd is calculated as trivalent, with its 4f electrons held in the core, so their moment and levels are left out. Its PAW file is pslibrary's, regenerated with an added f projector that was set by agreement with VASP.", "r²SCAN puts the magnetic metals Cr, Fe and Co too low in energy beside many of their compounds, so one that has been made can seem unstable, most of all where that element is among its competing phases.", "r²SCAN can give a metal moments that are too large, or that the real one lacks, and can choose the wrong order."], "caution": "Some of these results are doubtful; see the notes after them.", "structure": {"cell": {"a": 5.121, "c": 16.457}, "sites": [["Nd", "1a", 0, 0, 0], ["Nd", "2e", 0, 0, 0.2043], ["Nd", "2e", 0, 0, 0.4086], ["Co", "3g", 0.5, 0, 0.5], ["Co", "4h", "1/3", "2/3", 0.2054], ["Co", "6i", 0.5, 0, 0.0872], ["Co", "6i", 0.5, 0, 0.3239], ["B", "2c", "1/3", "2/3", 0], ["B", "4h", "1/3", "2/3", 0.4127]], "relaxed_in": "r²SCAN", "starting_structure": "a measured one from the Crystallography Open Database"}, "values": {"sites": {"Nd1": {"Vzz_1e21_V_per_m2": null}, "Nd2": {"Vzz_1e21_V_per_m2": null}, "Nd3": {"Vzz_1e21_V_per_m2": null}, "Co1": {"Vzz_1e21_V_per_m2": -1.54, "asymmetry": 0.25, "isotope": "59Co", "quadrupole_coupling_size_MHz": 15.6, "highest_NQR_line_MHz": 3.33}, "Co2": {"Vzz_1e21_V_per_m2": -2.91, "asymmetry": 0.41, "isotope": "59Co", "quadrupole_coupling_size_MHz": 29.5, "highest_NQR_line_MHz": 6.22}, "Co3": {"Vzz_1e21_V_per_m2": -1.86, "asymmetry": 0.5, "isotope": "59Co", "quadrupole_coupling_size_MHz": 18.8, "highest_NQR_line_MHz": 3.94}, "Co4": {"Vzz_1e21_V_per_m2": -2.09, "asymmetry": 0.24, "isotope": "59Co", "quadrupole_coupling_size_MHz": 21.2, "highest_NQR_line_MHz": 4.52}, "B1": {"Vzz_1e21_V_per_m2": -0.4, "asymmetry": 0.3, "Vzz_axis": "at 39° to its shortest bond (to Co)", "isotope": "11B", "quadrupole_coupling_size_MHz": 0.396, "highest_NQR_line_MHz": 0.201}, "B2": {"Vzz_1e21_V_per_m2": -0.15, "asymmetry": 0.18, "Vzz_axis": "at 40° to its shortest bond (to Co)", "isotope": "11B", "quadrupole_coupling_size_MHz": 0.147, "highest_NQR_line_MHz": 0.074}}}, "ground_state": {"method": "r²SCAN", "program": "our DFT code", "energy_above_hull_meV_per_atom": 72, "magnetic_order_without_4f_moments": "ferromagnetic", "kind_of_order_is_decided_in_this_method": false}, "notes_on_the_results": {"notes": ["In 10²¹ V/m², Vzz comes out as +22.5 (asymmetry 0.01) at Nd1, +12.9 (asymmetry 0.18) at Nd2 and +30.7 (asymmetry 0.01) at Nd3. That isn't given as a value, since the 4f electrons are frozen as a round shell, which leaves out their own gradient.", "By Löwdin's projections, B1's p orbital along the axis of Vzz holds 1.01 electrons, and the two across it 0.90 each on average; B2's p orbital along the axis of Vzz holds 0.95 electrons, and the two across it 0.92 each on average. These counts move charge from anions to cations, so they compare only between sites with like neighbours, and to about 0.03 electron. In our tests an imbalance of under 0.2 electron followed the gradient poorly.", "At Co1, Co2, Co3 and Co4, a coarser mesh of k-points may change the gradient by up to a quarter, or by 0.04 × 10²¹ V/m² where it is small.", "The gradients are those of the magnetic state, whose order, uneven filling of the orbitals or slight distortion can give a site a gradient or an asymmetry that the structure's symmetry forbids. Where it makes a site's atoms differ, the largest is given. Vzz runs from −1.54 to −1.40 at Co1, from −1.86 to +0.55 at Co3 and from −2.09 to −1.62 at Co4. An NQR line leaves out the hyperfine field of that order, which would split it.", "The remaining notes are on the crystal's structure and ground state.", "The magnetic order is undecided, since no other order was obtained on this structure.", "A distortion to a lower symmetry strains the crystal by up to 0.3% and shifts atoms by up to 0.02 Å, which is averaged out in the structure that is given."]}, "run_times": {"this_property": ["Our DFT code, r²SCAN single point with electric field gradients, with its SCF unconverged, 2 runs (30 atoms, spin-polarised): 8.0 min (192 k-points) and 14 min (300 k-points) on 16 vCPUs (AMD EPYC).", "Our DFT code, r²SCAN single point with electric field gradients, 2 runs (30 atoms, spin-polarised): 13 min (300 k-points) and 17 min (192 k-points) on 32 vCPUs (AMD EPYC).", "Our DFT code, r²SCAN single point, with its SCF unconverged (30 atoms, 240 k-points, spin-polarised): 18 min on 16 vCPUs (AMD EPYC).", "Our DFT code, r²SCAN single point (30 atoms, 240 k-points, spin-polarised): 30 min on 32 vCPUs (Intel Xeon).", "Together these used 43 vCPU-hours."]}}